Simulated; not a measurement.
{"formula": "Ba2Sr3Sn4", "space_group": "P2_1/c", "property": "magnetic ground state among collinear orders", "method": {"name": "r²SCAN", "program": "dft", "known_error": "On metals with no moment on V to Ni or in an f shell in our tests, it told rightly whether a magnet has a net moment or is an antiferromagnet in 4 of 7, gave moments to 7 of 18 that have no magnetic order, and made weak magnets' moments several times too large. Its competing phases and elements may have used any of our builds. Put on one zero, their energies agreed within 0.13 meV per atom in nine of ten, but about one magnetic run in fifty ended in another state."}, "notes": ["The moments are spins alone, and a site's is that within a sphere whose radius is about 0.4 of its atom's shortest bond.", "A label such as Sr1 counts that element's sites, in the structure's order.", "The values with spin–orbit coupling rest on a further run, with no atom moved and the spins started along c. All the others leave it out."], "caution": "Some of these results are doubtful; see the notes after them.", "values": {"magnetic_order": "ferromagnetic", "kind_of_order_is_decided_in_this_method": false, "net_moment_μB_per_formula_unit": 0.84, "magnetisation_T": 0.028, "site_moments_μB": {"Sr1": 0.06, "Sn1": 0.06, "Sn2": 0.03}, "spin_polarisation_at_fermi_level_percent": -37, "with_spin_orbit": {"net_spin_moment_μB_per_formula_unit": 0.68}, "without_it_on_the_same_k_points": {"net_spin_moment_μB_per_formula_unit": 0.8}, "list_of_orders": [{"order": "parallel spins", "energy_meV_per_magnetic_atom": 0}, {"order": "no moments", "energy_meV_per_magnetic_atom": 3.9}]}, "structure": {"cell": {"a": 9.233, "b": 9.032, "c": 8.66, "beta": 106.04}, "sites": [["Ba", "4e", 0.3039, 0.1757, 0.4232], ["Sr", "2a", 0, 0, 0], ["Sr", "4e", 0.2549, 0.6773, 0.2499], ["Sn", "4e", -0.0001, 0.1157, 0.6158], ["Sn", "4e", 0.4253, 0.5287, 0.6248]], "relaxed_in": "r²SCAN", "starting_structure": "a calculated one from the Alexandria database"}, "ground_state": {"method": "r²SCAN", "program": "dft", "energy_above_hull_meV_per_atom": 24}, "notes_on_the_results": {"notes": ["By their coarse meshes of k-points, the list's energies can be several meV off.", "The polarisation is averaged over about 0.1 eV, and is negative since it favours the minority spin.", "The magnetic order is undecided, since the lowest states are too close to rank with confidence. One of them has no moments, and the values are for another. DFT often gives a metal weak moments that the real one lacks, so this one's may not be real.", "No state is clearly lower than this one, of those found from eight collinear starts. The list's distances and energies, per magnetic atom, are from rougher runs with fewer k-points, on the structure relaxed from parallel spins. With the two compared states relaxed and with the full k-points, the best other state lies 2.8 meV per magnetic atom higher. Most of the moment lies outside the spheres of the atoms that count as magnetic, so these energies aren't couplings between those atoms' spins. One rougher run, whose opposed spins are slight within the atomic spheres, ended 1.8 meV per magnetic atom above parallel spins, and isn't counted among the other states. The atoms that count as magnetic here are 1/3 of the Sr and all of the Sn."]}}